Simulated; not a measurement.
{"material": "amorphous SiO₂/largely crystalline HfO₂ with an oxide layer of 75% Zr and 25% Gd", "family": "dipole layers between amorphous silica and largely crystalline hafnia", "design": {"dopant": "Gd", "codopant": "Zr", "share": 75}, "added_cations_1e14_per_cm2": {"Gd": 1.81, "Zr": 5.44}, "method": "Learned potentials made this structure. NEP89 quenched the two films, and PET-MAD relaxed them, and then, with every mass set to 25 u, melted the middle of the stack at 5000 K, held it at 3200 K for 4.5 ps, cooled it to 1400 K in 9 ps and then to 100 K, and relaxed it. r²SCAN in VASP at 420 eV (PAW, Γ point, dipole correction) then relaxed it for up to 12 steps, towards 0.12 eV/Å. Atoms tagged 0 stayed where the potentials put them, and those tagged 2 moved as one body. A threshold shift is the vacuum step of a blank, which is the same stack with a layer of HfO₂, less this stack's. The learned potential is poor for open 4f shells, so it melted Y in place of Gd, and only the DFT relaxation tells the two apart. There Gd is trivalent, with its 4f electrons held in the core, so their levels are left out of the gap. Our DFT code has no PAW file of Eu, Gd or Yb with 4f in the core, so VASP calculated these cells. The undoped ones are our DFT code's.", "check_against_measurements": "This method missed its check: for six elements, differences between mean shifts were 0.32 V off, where 0.25 was allowed and predicting no change gives 0.44. That supports a large change's direction, and not its size. The other quantities are unchecked. Measured with Gd alone, in other stacks: about −0.35 V from a cap of unknown dose, though +0.11 V without the gate's silicon overlayer (Caraveo-Frescas et al., Applied Physics Letters, 2012). No measured shift was compared for Zr.", "limits": "There is no silicon channel, gate metal or fixed charge, and the layer was put at the interface by hand. The potentials have no explicit long-range electrostatics. PET-MAD's energies favour large dipoles more than r²SCAN's do, so it probably exaggerates differences between layers. The slab's free faces can set its gap. The melt's height is fixed by an assumed volume for each oxide, which the added thickness mostly repeats.", "note": "This is one small glass. Its step scatters from glass to glass by 0.6 to 1.2 V, depending on the layer, so only the mean of many is a prediction. A state's shares are of its weight inside VASP's PAW spheres, and another division would give other shares.", "zero_of_the_shifts": "The blank only adds HfO₂ to HfO₂, which should shift nothing, yet its vacuum step lies 0.26 ± 0.05 V from that of the stack with no layer, for an unknown cause. So the zero of these shifts is unsure by about that much, and those from the blank were mostly more negative than the measured ones. This layer's mean shift is negative from the blank and positive from the stack with no layer, so the calculation doesn't show which way it moves a threshold.", "threshold_shift_of_all_cells_V": {"mean": -0.094, "standard_error": 0.072, "cells": 128, "mean_from_the_stack_with_no_layer": 0.171}, "r2SCAN": {"vacuum_step_hafnia_less_silica_eV": -1.607, "slab_gap_eV": 4.329, "highest_filled_state_shares": {"O": 0.95, "Si": 0.0, "Hf": 0.04, "Zr": 0.01, "Gd": 0.0}, "lowest_empty_state_shares": {"O": 0.12, "Si": 0.0, "Hf": 0.37, "Zr": 0.48, "Gd": 0.03}, "threshold_shift_V": 0.241, "largest_force_left_eV_per_angstrom": 0.09, "dopants": {"Gd": {"effective_coordination_number": 4.95, "oxygen_bond_angstrom": 2.261, "share_of_its_oxygens_on_Si": 0.33, "share_of_its_oxygens_on_Hf": 0.67}, "Zr": {"effective_coordination_number": 5.22, "oxygen_bond_angstrom": 2.081, "share_of_its_oxygens_on_Si": 0.14, "share_of_its_oxygens_on_Hf": 0.82}}, "Si_O_Si_bridges": 43, "oxygens_on_one_Si": 10, "O_O_bonds": 0}, "structure_from_the_learned_potentials": {"cell_angstrom": [10.5, 10.5, 29.0], "elements": "O O O O O Si Si O Si Si Si Si O O O O O O Si O O O Si O Si Si O Si Si O O O O O O Si O O O O Si O O O O Si Si Si O O O Si Si Si O O O O O O O Si O O O Si O O Si Si O O Hf O O O Hf Hf O O O O Hf O O Hf O O Hf O Hf O O O Hf O O O O O Hf Hf O O O O O O O Hf O O O O O O O Hf Hf Hf Hf O O O O O Hf O O Hf Hf O O Hf Hf O O Hf Hf O Hf Hf O O O O Zr O O Zr O Gd Zr O Zr O O O O Zr Gd O O Zr O O O", "tags": "00011101110100101100001110110011101000110001010010101100001001111000111112211211212111211122221112222112222221121112112221112222221211211211122111111111111111111111111", "positions_angstrom": [[0.65, 7.372, 8.522], [7.923, 1.244, 8.751], [8.606, 9.774, 5.738], [0.011, 3.93, 12.065], [3.564, 2.032, 10.267], [7.439, 7.0, 9.9], [7.054, 9.508, 6.18], [7.898, 3.106, 14.932], [7.89, 2.829, 9.114], [6.04, 5.217, 11.633], [3.577, 5.791, 7.112], [2.562, 0.388, 16.112], [9.646, 9.429, 8.045], [1.666, 3.479, 5.186], [0.22, 6.568, 11.993], [0.365, 2.667, 7.284], [7.342, 5.604, 10.71], [2.761, 10.145, 10.761], [6.63, 6.561, 6.916], [2.725, 1.775, 6.807], [2.504, 6.864, 6.513], [7.392, 6.573, 8.36], [10.054, 2.605, 11.281], [0.921, 1.733, 10.955], [5.204, 1.823, 10.585], [6.426, 0.661, 8.488], [5.539, 0.435, 9.793], [0.308, 8.18, 12.098], [10.016, 9.482, 6.477], [9.395, 3.806, 5.413], [9.212, 3.119, 9.988], [6.301, 7.99, 10.525], [6.81, 8.842, 13.067], [0.58, 0.2, 6.294], [7.653, 0.516, 14.496], [1.262, 1.297, 7.297], [8.175, 3.65, 7.726], [7.003, 2.709, 5.486], [6.366, 2.9, 9.883], [3.139, 7.408, 10.374], [0.353, 3.848, 6.137], [1.536, 0.612, 8.725], [5.041, 6.431, 7.204], [5.597, 1.596, 12.123], [3.737, 4.37, 6.367], [3.052, 8.691, 11.354], [5.783, 1.675, 5.796], [3.136, 2.977, 5.802], [9.867, 8.772, 13.195], [4.432, 2.27, 5.069], [1.347, 10.079, 15.4], [7.929, 3.869, 6.139], [3.252, 5.761, 10.146], [2.204, 1.059, 10.178], [6.676, 9.743, 7.753], [6.801, 7.912, 6.011], [5.627, 1.62, 7.43], [6.175, 0.134, 5.354], [4.373, 8.747, 12.282], [0.434, 5.36, 6.754], [0.163, 8.031, 6.06], [10.122, 8.404, 9.247], [0.375, 8.904, 10.616], [4.71, 5.181, 10.622], [1.53, 7.304, 18.224], [0.928, 6.899, 6.967], [2.892, 5.455, 8.544], [7.207, 5.324, 6.029], [5.858, 8.051, 12.114], [1.005, 5.169, 12.262], [2.17, 5.069, 11.129], [1.496, 5.086, 13.81], [3.167, 3.245, 17.788], [1.501, 0.216, 21.918], [10.246, 8.321, 23.929], [6.729, 1.139, 20.146], [6.861, 7.652, 18.212], [3.249, 1.632, 22.402], [1.615, 1.97, 18.502], [1.139, 4.483, 17.753], [6.75, 0.262, 23.873], [4.756, 1.376, 18.25], [10.247, 6.881, 22.405], [4.994, 6.551, 18.182], [3.748, 7.959, 16.506], [8.221, 4.64, 16.212], [4.997, 7.995, 22.115], [0.09, 9.662, 18.976], [10.313, 2.826, 18.446], [3.802, 10.208, 15.242], [4.998, 9.468, 23.503], [8.509, 5.467, 21.919], [3.248, 0.263, 23.875], [8.495, 7.993, 22.117], [6.605, 2.535, 18.602], [5.228, 9.195, 18.514], [5.154, 3.883, 18.085], [6.744, 8.321, 23.931], [4.998, 2.746, 22.111], [6.749, 5.511, 23.874], [4.998, 4.218, 23.502], [1.626, 0.37, 19.757], [1.233, 7.524, 15.58], [10.251, 5.512, 23.878], [3.248, 5.513, 23.876], [3.249, 8.323, 23.929], [8.509, 0.215, 21.919], [1.5, 5.465, 21.919], [10.25, 0.261, 23.876], [0.583, 8.961, 17.066], [10.02, 2.748, 16.427], [8.498, 2.744, 22.116], [3.289, 6.698, 20.201], [8.239, 3.808, 18.096], [5.772, 6.5, 12.594], [1.497, 7.994, 22.118], [3.124, 9.426, 19.996], [4.985, 5.182, 19.785], [3.246, 6.883, 22.404], [6.746, 6.882, 22.405], [1.498, 9.468, 23.504], [6.552, 5.588, 15.817], [2.348, 10.066, 17.607], [3.102, 4.288, 19.565], [5.003, 0.219, 21.918], [10.25, 3.071, 23.926], [8.498, 9.467, 23.504], [6.746, 3.072, 23.928], [1.501, 2.744, 22.115], [1.5, 4.217, 23.504], [8.433, 5.298, 19.786], [3.25, 3.072, 23.928], [6.709, 4.03, 20.099], [4.801, 0.178, 19.866], [6.747, 1.634, 22.403], [10.156, 6.639, 20.289], [6.704, 6.611, 20.19], [8.502, 4.217, 23.503], [2.833, 8.389, 14.638], [6.805, 1.546, 16.81], [3.433, 8.001, 18.591], [10.25, 1.63, 22.402], [4.999, 5.468, 21.918], [3.297, 1.439, 20.367], [10.364, 1.414, 20.308], [7.803, 8.995, 19.24], [7.249, 2.214, 13.162], [2.827, 1.938, 16.2], [3.763, 6.732, 14.327], [1.205, 5.464, 15.718], [1.927, 8.458, 12.593], [8.24, 8.868, 14.548], [8.667, 1.314, 16.088], [8.938, 1.864, 12.201], [1.313, 5.641, 19.634], [9.759, 5.633, 15.594], [10.201, 4.199, 19.886], [9.41, 9.797, 16.368], [8.772, 1.347, 18.304], [4.665, 6.126, 15.986], [5.566, 10.293, 16.55], [8.305, 6.308, 17.999], [8.862, 7.725, 9.988], [8.8, 0.009, 19.794], [6.474, 4.001, 12.57], [3.231, 4.777, 16.356], [6.789, 8.508, 16.372]]}, "structure_after_r2SCAN": {"cell_angstrom": [10.5, 10.5, 29.0], "elements": "O O O O O Si Si O Si Si Si Si O O O O O O Si O O O Si O Si Si O Si Si O O O O O O Si O O O O Si O O O O Si Si Si O O O Si Si Si O O O O O O O Si O O O Si O O Si Si O O Hf O O O Hf Hf O O O O Hf O O Hf O O Hf O Hf O O O Hf O O O O O Hf Hf O O O O O O O Hf O O O O O O O Hf Hf Hf Hf O O O O O Hf O O Hf Hf O O Hf Hf O O Hf Hf O Hf Hf O O O O Zr O O Zr O Gd Zr O Zr O O O O Zr Gd O O Zr O O O", "tags": "00011101110100101100001110110011101000110001010010101100001001111000111112211211212111211122221112222112222221121112112221112222221211211211122111111111111111111111111", "positions_angstrom": [[0.65, 7.372, 8.522], [7.923, 1.244, 8.751], [8.606, 9.774, 5.738], [0.02, 4.071, 12.054], [3.562, 2.138, 10.181], [7.463, 7.056, 9.88], [7.054, 9.508, 6.18], [8.045, 3.456, 14.579], [7.902, 2.837, 9.107], [5.992, 5.39, 11.629], [3.577, 5.791, 7.112], [2.634, 1.046, 15.827], [9.646, 9.429, 8.045], [1.666, 3.479, 5.186], [0.207, 6.731, 11.969], [0.365, 2.667, 7.284], [7.34, 5.702, 10.752], [2.768, 10.283, 10.737], [6.63, 6.561, 6.916], [2.725, 1.775, 6.807], [2.504, 6.864, 6.513], [7.392, 6.573, 8.36], [10.079, 2.726, 11.278], [0.948, 1.88, 10.918], [5.179, 1.889, 10.536], [6.426, 0.661, 8.488], [5.522, 0.474, 9.788], [0.343, 8.342, 12.051], [10.016, 9.482, 6.477], [9.395, 3.806, 5.413], [9.206, 3.186, 9.985], [6.33, 8.093, 10.436], [6.881, 9.075, 12.911], [0.58, 0.2, 6.294], [7.435, 0.84, 14.523], [1.262, 1.297, 7.297], [8.175, 3.65, 7.726], [7.003, 2.709, 5.486], [6.387, 2.934, 9.876], [3.144, 7.53, 10.294], [0.353, 3.848, 6.137], [1.536, 0.612, 8.725], [5.041, 6.431, 7.204], [5.533, 1.68, 12.083], [3.737, 4.37, 6.367], [3.076, 8.818, 11.268], [5.783, 1.675, 5.796], [3.136, 2.977, 5.802], [9.919, 9.018, 13.11], [4.432, 2.27, 5.069], [1.395, 10.717, 15.167], [7.929, 3.869, 6.139], [3.239, 5.876, 10.112], [2.202, 1.169, 10.137], [6.676, 9.743, 7.753], [6.801, 7.912, 6.011], [5.627, 1.62, 7.43], [6.175, 0.134, 5.354], [4.418, 8.953, 12.157], [0.434, 5.36, 6.754], [0.163, 8.031, 6.06], [10.141, 8.427, 9.236], [0.404, 9.013, 10.55], [4.703, 5.341, 10.59], [1.617, 8.038, 18.02], [0.928, 6.899, 6.967], [2.892, 5.455, 8.544], [7.207, 5.324, 6.029], [5.898, 8.246, 12.017], [0.999, 5.334, 12.23], [2.155, 5.218, 11.1], [1.555, 5.336, 13.751], [3.292, 3.867, 17.549], [1.576, 0.999, 21.634], [10.321, 9.104, 23.644], [6.791, 1.949, 19.869], [6.917, 8.36, 18.064], [3.324, 2.416, 22.117], [1.663, 2.686, 18.21], [1.138, 5.203, 17.498], [6.825, 1.046, 23.588], [4.806, 2.147, 17.97], [10.322, 7.664, 22.12], [5.069, 7.256, 17.97], [3.802, 8.613, 16.303], [8.374, 5.037, 15.791], [5.072, 8.779, 21.83], [0.198, 10.387, 18.753], [10.379, 3.572, 18.179], [3.859, 10.835, 14.96], [5.073, 10.252, 23.219], [8.584, 6.25, 21.634], [3.323, 1.047, 23.59], [8.57, 8.776, 21.832], [6.66, 3.325, 18.333], [5.286, 9.926, 18.272], [5.218, 4.627, 17.845], [6.819, 9.105, 23.646], [5.073, 3.53, 21.827], [6.824, 6.295, 23.589], [5.073, 5.002, 23.217], [1.712, 1.121, 19.494], [1.292, 8.142, 15.405], [10.326, 6.296, 23.594], [3.323, 6.297, 23.592], [3.324, 9.106, 23.644], [8.584, 0.999, 21.634], [1.575, 6.249, 21.635], [10.325, 1.044, 23.592], [0.684, 9.614, 16.854], [10.015, 3.449, 16.149], [8.574, 3.528, 21.832], [3.383, 7.441, 19.951], [8.315, 4.549, 17.807], [5.769, 6.711, 12.556], [1.572, 8.777, 21.833], [3.205, 10.197, 19.732], [5.016, 5.91, 19.541], [3.322, 7.667, 22.119], [6.821, 7.666, 22.12], [1.574, 10.252, 23.219], [6.674, 5.997, 15.556], [2.429, 10.756, 17.348], [3.159, 5.02, 19.279], [5.078, 1.003, 21.634], [10.325, 3.855, 23.641], [8.574, 10.251, 23.219], [6.822, 3.856, 23.643], [1.576, 3.527, 21.83], [1.576, 5.001, 23.219], [8.512, 6.045, 19.521], [3.326, 3.855, 23.643], [6.784, 4.816, 19.822], [4.884, 0.947, 19.575], [6.822, 2.418, 22.118], [10.246, 7.398, 20.037], [6.768, 7.395, 19.963], [8.577, 5.001, 23.218], [2.916, 8.945, 14.489], [6.95, 2.239, 16.637], [3.522, 8.747, 18.353], [10.325, 2.414, 22.117], [5.074, 6.252, 21.633], [3.373, 2.205, 20.083], [10.45, 2.195, 20.04], [7.8, 9.884, 18.859], [7.206, 2.385, 13.012], [2.909, 2.598, 15.94], [3.791, 7.251, 14.236], [1.275, 6.074, 15.544], [1.962, 8.613, 12.51], [8.276, 9.143, 14.47], [8.777, 1.843, 15.878], [8.98, 1.958, 12.201], [1.378, 6.38, 19.381], [9.787, 6.264, 15.316], [10.248, 4.943, 19.621], [9.456, 10.33, 16.164], [8.972, 2.015, 17.999], [4.836, 6.722, 15.834], [5.708, 10.928, 16.188], [8.431, 7.144, 17.862], [8.894, 7.752, 9.99], [8.926, 0.742, 19.532], [6.312, 4.138, 12.55], [3.318, 5.435, 16.208], [6.655, 8.894, 16.131]]}, "run_times": ["melt and quench of 2 cells with the learned potential PET-MAD, 64 runs (167 atoms): 2,199 to 8,080 s each on 4 vCPUs (AMD EPYC, Intel Xeon).", "r²SCAN relaxation in VASP, 128 runs (167 atoms): 835 to 5,429 s each on 16 vCPUs (AMD EPYC, Intel Xeon).", "HSE06 single point in VASP, 4 runs (167 atoms): 1,705 to 3,071 s each on 16 vCPUs (AMD EPYC, Intel Xeon)."]}